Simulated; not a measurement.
{"formula": "Li2Mo4O13", "space_group": "P-1", "property": "band gap", "method": {"name": "HSE06, without phonons or spin–orbit coupling, but for the values that name the coupling", "program": "dft", "known_error": "In our tests on 25 oxides of early transition metals to which it gave 2 to 4 eV, HSE06 missed the measured gap, mostly an edge of absorption, by 0.4 eV on average, and was usually too wide."}, "notes": ["HSE06's band edges were sought on its k-mesh, at points where the ground state's bands lie at or near their edges, and where its own levels pointed to a narrower gap. So a place that symmetry doesn't fix is usually taken from those bands, and is only rough.", "Coordinates of k are in the reciprocal axes of the conventional cell."], "structure": {"cell": {"a": 8.239, "b": 8.572, "c": 11.46, "alpha": 96, "beta": 109.55, "gamma": 95.28}, "sites": [["Li", "2i", 0.1964, 0.4854, 0.0001], ["Li", "2i", 0.282, 0.1201, 0.625], ["Li", "2i", 0.3227, 0.9192, 0.3694], ["Mo", "2i", 0.0092, 0.4185, 0.6366], ["Mo", "2i", 0.0357, 0.2082, 0.3599], ["Mo", "2i", 0.1475, 0.8412, 0.0306], ["Mo", "2i", 0.3548, 0.7707, 0.6344], ["Mo", "2i", 0.3833, 0.5623, 0.3619], ["Mo", "2i", 0.4548, 0.1777, 0.9646], ["O", "1a", 0, 0, 0], ["O", "2i", -0.001, 0.328, 0.0046], ["O", "2i", 0.0459, 0.8249, 0.7999], ["O", "2i", 0.0902, 0.4333, 0.7934], ["O", "2i", 0.108, 0.271, 0.5786], ["O", "2i", 0.1242, 0.6008, 0.6], ["O", "2i", 0.1696, 0.4109, 0.3834], ["O", "2i", 0.1629, 0.8914, 0.6116], ["O", "2i", 0.1827, 0.0773, 0.4059], ["O", "2i", 0.2271, 0.8738, 0.1905], ["O", "2i", 0.221, 0.7006, 0.409], ["O", "2i", 0.2981, 0.5181, 0.2049], ["O", "2i", 0.3181, 0.7109, -0.0009], ["O", "2i", 0.35, 0.9971, 0.0067], ["O", "2i", 0.3519, 0.3291, 0.002], ["O", "2i", 0.3762, 0.1437, 0.8044], ["O", "2i", 0.4312, 0.7789, 0.7916], ["O", "2i", 0.464, 0.5917, 0.5853], ["O", "2i", 0.4724, 0.2702, 0.6133], ["O", "2i", 0.4742, 0.9222, 0.5994]], "relaxed_in": "r²SCAN", "starting_structure": "a calculated one from the Materials Project"}, "values": {"band_gap_eV": 3.57, "gap_type": "indirect, but nearly direct", "valence_top_at": "zone-boundary point k = (0, 0, 0.5)", "conduction_bottom_at": "near k = (−0.2, 0.08, 0.25)", "least_direct_gap_eV": 3.59, "least_direct_gap_at": "Γ", "band_gap_with_spin_orbit_eV": 3.57}, "ground_state": {"method": "r²SCAN", "program": "dft", "energy_above_hull_meV_per_atom": 9, "band_gap_eV": 2.53, "magnetic_order": "none"}, "notes_on_the_results": {"notes": ["At their nearest, the two edges' k-points lie 0.25 Å⁻¹ apart.", "Spin–orbit coupling doesn't change the gap in r²SCAN on this structure, and so is taken not to change HSE06's."]}, "run_times": {"this_property": ["HSE06 single point with band energies (57 atoms, 12 k-points, bands at 6 k-points): 71 s on 32 vCPUs (AMD EPYC).", "r²SCAN+SOC single point with band energies (57 atoms, 12 k-points, with a search for the band edges over many further k-points): 52 s on 16 vCPUs (AMD EPYC).", "Together these used 52 vCPU-minutes.", "Of these, the runs added for a study of the band edges with spin–orbit coupling (methods run: r²SCAN+SOC) used 14 vCPU-minutes.", "A calculation may also rest on runs that weren't added for it."]}}